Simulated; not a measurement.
{"fragment": "CH3Cl", "formula": "CH3Cl", "face": "NiAl(100)", "about": "Part of a network of reactions for the thermal atomic layer deposition of NiAl on itself. The slab was cut from the crystal at rev-vdW-DF2's lattice (a = 2.881 Å), and is 8.6 Å thick, with its lowest 57% of atoms held and Al outermost. In rev-vdW-DF2 its surface energy is 26% above that of the lowest face that was tried, (110), at chemical potentials midway between those of the film's equilibria with its two neighbouring solids. In rev-vdW-DF2's tests of this slab with Cl, CO and an adatom, a finer k-mesh than the energies' moved an energy of adsorption by up to 0.02 eV (1.4%), a wider cell (where the site was the same) by 0.007 eV (0.4%), and more held layers by 0.03 eV (1.9%), where the percentages are of those energies' mean size.", "method": "Plane-wave PAW DFT. rev-vdW-DF2 made the structures and vibrations, from starts that learned potentials proposed, and r²SCAN+rVV10, optB88-vdW and RPBE are single points on those structures. optB88-vdW is close kin to rev-vdW-DF2, so their agreement shows little, and RPBE has no dispersion, so it binds large fragments too weakly. A star marks what is adsorbed. Each fragment is alone in its cell on a clean face, where a film that grows is crowded and rough. Energies are electronic, with no zero-point energy unless they say so. The slab is Al48Ni36, with its lowest 48 atoms held, in a cell of 1.00 nm² by 27.5 Å, with a dipole correction. Its k-mesh is 2×2 shifted for structures and 3×3 shifted for energies, which are extrapolated from a Gaussian smearing of 0.2 eV. Each energy had a search for lower electronic states. rev-vdW-DF2's also tested for a magnet, and the other methods have spin only where it found one. Free molecules and solids were relaxed in rev-vdW-DF2 too, in cells and meshes of their own, and each method has one cutoff for them and the slab. Atoms count as bonded within 1.22 times the sum of their covalent radii plus 0.1 Å, and hollows of different stacking aren't told apart. Wavenumbers are with the slab held still, so by the reduced mass the stretch of a bond to one of its atoms is too low, by up to about half where that atom is much the lighter.", "search": "The learned potential PET-MAD relaxed 40 starts, which were made by docking it at random sites. It then tried 16 changes to the lowest. Another learned potential relaxed 96 more starts. DFT relaxed 5 of the proposed structures.", "known_errors": ["Against 9 binding energies of H, O and small molecules on Ru, Rh and Ir, derived from measurements, the mean absolute error was 0.33 eV (29% of the mean size) in rev-vdW-DF2, 0.49 (43%) in r²SCAN+rVV10, 0.33 (29%) in optB88-vdW and 0.29 (25%) in RPBE. In rev-vdW-DF2, all of them were too strong. RPBE's error is mostly that of NH₃ and two alkanes, which it binds too weakly or not at all. In rev-vdW-DF2, 7 differences between them of over 0.2 eV (0.61 on average) were 25% off, and 100% had the right sign. So rev-vdW-DF2 missed our pass mark (0.2 eV and 25%, with differences under 50% off and 85% right in sign). Trends between faces are barely tested. No measured case had a halogen, a precursor or a large ligand, or was on Mo or a compound.", "A random 75 early fragments were searched again, about three times as hard and from another seed. In rev-vdW-DF2 that found a state over 0.1 eV lower (3% of a mean formation energy) in 6 of them, by at most 0.8 eV. The larger ones among them had had about 50 to 65 starts on PET-MAD, where later ones have 112."], "adsorption_energy_eV": {"reaction": "CH3Cl(g) → CH3Cl*", "rev-vdW-DF2": -0.49, "r²SCAN+rVV10": -0.55, "optB88-vdW": -0.52, "RPBE": -0.01, "range": "0.54 eV, 138% of their mean size (0.06 eV without RPBE)", "signs": "too near zero to tell"}, "formation_energy_eV": {"reaction": "CH4(g) + HCl(g) → CH3Cl* + H2(g)", "rev-vdW-DF2": 0.36, "r²SCAN+rVV10": 0.39, "optB88-vdW": 0.31, "RPBE": 0.92, "range": "0.61 eV, 123% of their mean size (0.08 eV without RPBE)", "signs": "agree"}, "desorption": {"about": "Whole, by detailed balance with an ideal gas, assuming that every collision sticks with no barrier, on 15 sites a nm². It may react sooner. The adsorbate's atoms vibrate harmonically on a rigid slab, with imaginary modes and those under 50 cm⁻¹ raised to that, which understates the entropy of what is loosely bound.", "°C": [200, 300, 400], "rev-vdW-DF2_zero_point_change_on_adsorbing_eV": 0.02, "free_energy_of_adsorption_at_10_Pa_eV": {"rev-vdW-DF2": [0.59, 0.8, 1.01], "r²SCAN+rVV10": [0.53, 0.74, 0.95], "optB88-vdW": [0.56, 0.77, 0.98]}, "log10_rate_constant_per_s": {"rev-vdW-DF2": [10.3, 11.0, 11.5], "r²SCAN+rVV10": [9.7, 10.5, 11.1], "optB88-vdW": [10.0, 10.8, 11.3], "range": [0.6, 0.5, 0.4]}, "unbound_at_this_structure_or_too_weakly_bound_for_a_rate_in": ["RPBE"]}, "in_rev-vdW-DF2": {"bonded": "Cl to 1 Al", "bonds_to_the_slab_Å": {"Cl5–Al(s)": [2.51]}, "own_bonds_Å": {"C1–H2": 1.09, "C1–H3": 1.1, "C1–H4": 1.09, "C1–Cl5": 1.83}, "bader_charge_e": -0.14, "bader_charges_e": {"C1": 0.08, "H2": 0.06, "H3": 0.06, "H4": 0.06, "Cl5": -0.41}, "work_function_eV": {"clean": 4.22, "with_it": 3.51}, "largest_move_of_a_slab_atom_Å": 0.07, "wavenumbers_cm-1": "51 55 66 108 119 157 586 972 979 1297 1403 1407 2958 3070 3087", "structure_Å": "C1 0.00 0.00 3.31; H2 -0.17 0.10 4.38; H3 -0.07 -1.04 2.97; H4 0.94 0.47 2.99; Cl5 -1.36 0.91 2.49; Al(s) -1.12 0.76 -0.01"}, "run_times": ["a search for a fragment's poses with the learned potential PET-MAD (89 atoms): 193 s on 16 vCPUs (Intel Xeon).", "relaxations with a learned potential, and not DFT (89 atoms): 15 s on one shared H100.", "rev-vdW-DF2 relaxation of a slab, 6 runs (84 to 89 atoms): 53 to 512 s each on 16 vCPUs (Intel Xeon).", "rev-vdW-DF2 single point on a slab, with a search for lower electronic states, 3 runs (84 to 89 atoms): 37 to 460 s each on 16 vCPUs (AMD EPYC, Intel Xeon).", "r²SCAN+rVV10 single point on a slab, with a search for lower electronic states, 2 runs (84 to 89 atoms): 130 to 165 s each on 16 vCPUs (AMD EPYC).", "optB88-vdW single point on a slab, with a search for lower electronic states, 2 runs (84 to 89 atoms): 73 to 184 s each on 16 vCPUs (Intel Xeon).", "RPBE single point on a slab, with a search for lower electronic states, 2 runs (84 to 89 atoms): 44 to 72 s each on 16 vCPUs (Intel Xeon).", "rev-vdW-DF2 force constants of an adsorbate by finite differences in the DFT code (89 atoms): 1,377 s on 16 vCPUs (Intel Xeon)."]}